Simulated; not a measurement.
{"formula": "La2Ir2Si2B", "space_group": "C2/m", "property": "Mössbauer parameters", "of": {"nucleus": "193Ir"}, "method": {"name": "r²SCAN", "program": "dft", "known_error": "These runs use's own PAW data, which differ from the ground state's."}, "notes": ["Spin–orbit coupling is left out, which can move the gradients at and beside Ir. In our tests it moved some heavy elements' by next to nothing, and Bi's in Bi₂Se₃ by over half.", "Where the asymmetry is near 1, the signs and Vzz's axis say little."], "structure": {"cell": {"a": 11.396, "b": 4.182, "c": 7.284, "beta": 127.86}, "sites": [["La", "4i", 0.4352, 0, 0.6856], ["Ir", "4i", 0.1986, 0, 0.0816], ["Si", "4i", 0.1819, 0, 0.7347], ["B", "2a", 0, 0, 0]], "relaxed_in": "r²SCAN", "starting_structure": "a calculated one from the Alexandria database"}, "values": {"sites": {"Ir": {"isomer_shift_mm_per_s": 0.81, "quadrupole_splitting_mm_per_s": -1.11, "Vzz_1e21_V_per_m2": -6.28, "asymmetry": 0.97, "Vzz_axis": "at 33° to its shortest bond (to B)"}}}, "ground_state": {"method": "r²SCAN", "program": "dft", "energy_above_hull_meV_per_atom": 18, "magnetic_order": "none"}, "notes_on_the_results": {"notes": ["The parameters are for atoms at rest. Velocities are for the γ ray of 73 keV. The splitting has the sign of eQVzz, for the ground level's tabulated quadrupole moment Q of +751 mb (Stone, IAEA, INDC(NDS)-0833, 2021).", "By Löwdin's projections in the DFT code, Ir's d orbitals hold 7.93 electrons, and dxy + dx²−y² − (dxz + dyz)/2 − dz² is +0.02, with z along the axis of Vzz. These counts move charge from anions to cations, so they compare only between sites with like neighbours, and to about 0.03 electron. A positive imbalance makes Vzz more positive, but uneven p orbitals, which aren't counted, often outweigh it.", "The isomer shift is against Ir metal, from the density at the nucleus by a straight line that is fitted to the measured shifts of 7 sites. So few sites make the known error itself unsure, and five of them are complex ions, which we calculated in salts of our own choice."]}, "run_times": {"this_property": ["r²SCAN single point with electric field gradients (7 atoms, 2,880 k-points): 2.3 min on 4 vCPUs (Intel Xeon).", "r²SCAN single point with electric field gradients on a coarser k-mesh as a check (7 atoms, 1,536 k-points): 1.8 min on 4 vCPUs (Intel Xeon).", "r²SCAN single point (7 atoms, 672 k-points): 11 s on 16 vCPUs (AMD EPYC).", "Together these used 19 vCPU-minutes."]}}